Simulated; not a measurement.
{"formula": "Sr2Cu2CoO2S2", "space_group": "I4/mmm", "property": "surface energy and band edges", "of": {"face": "(1 0 3)", "termination": "half a plane of OS2, with Cu at 0.78 Å beneath it as cut"}, "method": {"name": "r²SCAN on a slab, with HSE06 for the band edges that are marked so", "program": "dft", "known_error": "Magnets with a gap are untested, and on ten faces of other crystals ionisation energies were on average 0.8 eV too low in r²SCAN and 0.4 eV off in HSE06, and up to 1.7 and 1.1 too low."}, "notes": ["The slab was started in the crystal's magnetic order, and no other was tried at the face.", "The band edges are the crystal's own, and leave out the face's states in the gap.", "The moments are sizes, for each element's outermost atoms, however deep those lie. Each is within a sphere whose radius is about 0.4 of its atom's shortest bond, so a change in that bond at the face changes the value by that alone.", "The cut leaves half of one plane on each side, and a face that ends in a whole plane can have very different values.", "The slab's atoms weren't shaken in DFT, so any distortion that orders the orbitals at the face may have been missed. In our tests with a U on six faces whose ions have a choice of orbitals, shaking lowered two surface energies, by 12 and 23%.", "The slab is bare and stoichiometric. A learned potential (PET-OMat) chose its cut and starting positions, from which r²SCAN relaxed it, with its middle held. A reconstruction may have been missed.", "The remaining notes are on the crystal's structure and ground state.", "r²SCAN can choose the wrong magnetic order, or give one to a crystal that really has none.", "r²SCAN puts the magnetic metals Cr, Fe and Co too low in energy beside many of their compounds, so this crystal's energy above the hull may be too high."], "caution": "The crystal's structure or ground state is in some doubt; see the notes after the results.", "structure": {"cell": {"a": 3.94, "c": 18.192}, "sites": [["Sr", "4e", 0, 0, 0.4076], ["Cu", "4d", 0, 0.5, 0.25], ["Co", "2a", 0, 0, 0], ["O", "4c", 0, 0.5, 0], ["S", "4e", 0, 0, 0.174]], "relaxed_in": "r²SCAN", "starting_structure": "a measured one from the Crystallography Open Database", "slab": {"atoms": 108, "thickness_A": 19.8, "surface_cell": {"a": 7.88, "b": 11.01, "gamma": 80.2}}}, "values": {"surface_energy_J_per_m2": 0.83, "ionisation_energy_eV": 4.35, "electron_affinity_eV": 3.0, "ionisation_energy_hse06_eV": 4.93, "electron_affinity_hse06_eV": 2.29, "gap_at_face_eV": 1.04, "empty_surface_states_below_conduction_bottom_eV": 0.31, "tensile_surface_stress_averaged_over_directions_N_per_m": 0.4, "outer_atoms_move_out_from_slab_middle_A": {"S": -0.2, "O": -0.24}, "moment_within_spheres_of_topmost_atoms_μB": {"Co": 2.21}, "their_moment_within_spheres_in_the_crystal_μB": {"Co": 2.36}}, "ground_state": {"method": "r²SCAN", "program": "dft", "energy_above_hull_meV_per_atom": 65, "magnetic_order": "antiferromagnetic"}, "notes_on_the_results": {"notes": ["The cut breaks 9.4 Sr–O (2.59 Å), 9.4 Sr–S (3.14 to 3.18 Å), 4.7 Cu–S (2.41 Å) and 2.3 Co–O (1.97 Å) bonds per nm², besides 4.7 Co–S (3.17 Å) and 4.7 Cu–Cu (2.76 to 2.81 Å) contacts, for the two new faces together.", "Another cut of this face gives 0.78 J/m², as the mean of its two sides.", "The remaining notes are on the crystal's structure and ground state.", "In its magnetic order, a distortion strains the crystal by up to 0.9%, which is averaged out in the structure that is given.", "Without a U, the gap in r²SCAN of a compound with moments on an open d shell can be several times too narrow."]}, "run_times": {"this_property": ["The learned potential PET-OMat, first guess at the structure, which DFT may not use (18 atoms): 11 s on 4 vCPUs (AMD EPYC).", "The learned potential PET-OMat, screening and relaxations of candidate slabs, 5 runs: from 66 s (at most 96 atoms, 1 face) to 4.1 min (at most 96 atoms, 10 faces) on 16 vCPUs (AMD EPYC), summing to 11 min.", "r²SCAN single point, 19 runs (spin-polarised): from 30 s (36 atoms, 9 k-points, cell with vacuum) to 26 min (108 atoms, 6 k-points, cell with vacuum) on 16 vCPUs (AMD EPYC), summing to 2.2 h.", "r²SCAN single point, 3 runs (18 atoms, spin-polarised): from 42 s (48 k-points) to 80 s (63 k-points) on 4 vCPUs (AMD EPYC), summing to 3.0 min.", "r²SCAN relaxation in a fixed cell, 10 runs (spin-polarised, cell with vacuum): from 38 s (36 atoms, 9 k-points, 4 steps) to 20 min (72 atoms, 6 k-points, 11 steps) on 16 vCPUs (AMD EPYC), summing to 84 min.", "r²SCAN single point with band energies, 5 runs (spin-polarised, cell with vacuum): from 3.4 min (54 atoms, 16 k-points, bands at 28 k-points) to 31 min (108 atoms, 12 k-points, bands at 17 k-points) on 16 vCPUs (AMD EPYC), summing to 75 min.", "r²SCAN single point with band energies (18 atoms, 24 k-points, bands at 1 k-point, spin-polarised): 21 s on 4 vCPUs (AMD EPYC).", "HSE06 single point with band energies (18 atoms, 24 k-points, bands at 2 k-points, spin-polarised): 56 s on 16 vCPUs (AMD EPYC).", "HSE06 single point, with its SCF unconverged, 4 runs (spin-polarised, cell with vacuum): from 8.7 min (54 atoms, 4 k-points) to 31 min (72 atoms, 6 k-points) on 32 vCPUs (AMD EPYC), summing to 78 min.", "HSE06 single point, with its SCF unconverged, 4 runs (spin-polarised, cell with vacuum): from 5.9 min (36 atoms, 9 k-points) to 28 min (54 atoms, 4 k-points) on 16 vCPUs (AMD EPYC), summing to 60 min.", "HSE06 single point (72 atoms, 4 k-points, spin-polarised, cell with vacuum): 14 min on 16 vCPUs (AMD EPYC).", "Together these used 142 vCPU-hours.", "These runs were for 5 cuts of its faces together."]}}